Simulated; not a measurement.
{"formula": "Cu3SbSe4", "space_group": "I-42m", "property": "the elastic constants, and the bulk, shear and Young's moduli", "method": {"name": "small strains, starting from the crystal as relaxed in AM05", "program": "VASP 6.6.1", "run_in": "AM05", "as_run": ["VASP strained the relaxed crystal, in AM05."], "in_general": "The cell is strained slightly along each independent direction, its atoms are relaxed, and the elastic constants are read from the stresses, in the ground state's own method and magnetic order. The moduli are Hill's means for a dense polycrystal at 0 K. They say how a perfect crystal gives at first, and nothing of when it yields or breaks. Our DFT code, VASP or ABINIT gives the forces and stresses, and our own scripts fit the constants to them. Outside our DFT code they also relax the atoms, and they correct VASP's stress for its cutoff."}, "notes": ["VASP strained the relaxed crystal, in AM05."], "structure": {"cell": {"a": 5.641, "c": 11.215}, "sites": [["Cu", "2a", 0, 0, 0], ["Cu", "4d", 0, 0.5, 0.25], ["Sb", "2b", 0, 0, 0.5], ["Se", "8i", 0.2308, 0.2308, 0.135]], "relaxed_in": "AM05", "starting_structure": "a measured one from the Crystallography Open Database"}, "values": {"bulk_modulus_in_GPa": 66, "shear_modulus_in_GPa": 22, "Young's_modulus_in_GPa": 60}, "notes_on_the_results": {"notes": ["Elastic constants in GPa (atoms relaxed under strains of about 2%, x along a and y in the plane of a and b): C₁₁ = 86.1, C₁₂ = 56.6, C₁₃ = 56.1, C₃₃ = 83.6, C₄₄ = 30.8, C₆₆ = 28.6.", "A polycrystal, by Hill's mean: bulk modulus 65.9 GPa, shear modulus 22.4 GPa, Young's modulus 60.4 GPa, Poisson's ratio 0.35."]}, "run_times": {"this_calculation": ["The learned potential PET-OMat, finite-difference Hessian to precondition DFT's relaxation, 4 runs (8 atoms): 7 to 8 s each on 4 vCPUs (Intel Xeon), summing to 30 s.", "VASP, AM05 relaxation in a fixed cell for the elastic constants, 4 runs (8 atoms, 12×12×12 k-mesh): from 12 min (4 steps) to 1.9 h (3 steps) on 16 vCPUs, summing to 2.7 h.", "Together these used 44 vCPU-hours."]}}